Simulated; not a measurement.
{"formula": "SnTa2O6", "space_group": "C2/m", "property": "Seebeck coefficient against doping and temperature", "of": {"carriers": "holes"}, "method": {"name": "Boltzmann equation at a constant relaxation time, on HSE06's bands with spin–orbit coupling, as our own script fitted them to its levels and r²SCAN's", "program": "The DFT code and BoltzTraP2 26.3.1", "known_error": "In our only tests with gaps over 1 eV in r²SCAN, on three oxides and TiCoSb, whose gaps reach 2.2 eV, it fell short of all 14 measured coefficients, typically by a third."}, "notes": ["BoltzTraP2 interpolated the bands from 411 k-points that symmetry leaves distinct, and misses further points near the edges by about 1 meV.", "Each mass is that of one parabolic band with as many holes and the same conductivity or Seebeck coefficient.", "The values without an axis are for grains of all orientations side by side. In so low a symmetry the axes are the conductivity's principal ones, which are found anew at each doping and temperature.", "While one sign of carrier conducts, the coefficient depends on how the relaxation time changes with energy, and not on its length. The second set of values has scattering in proportion to the density of states, which in doped crystals missed measurements by more, nearly always falling short, and sometimes had the wrong sign.", "Doping only moves the Fermi level in the static crystal's bands, which is crude at 10²¹ per cm³. Phonon drag and polarons are left out, and whether the crystal can be so doped or so heated isn't calculated.", "The remaining notes are on the crystal's structure and ground state.", "The gap in r²SCAN is typically 20 to 30% too narrow, by our tests."], "caution": "Some of these results are doubtful; see the notes after them.", "structure": {"cell": {"a": 9.992, "b": 3.847, "c": 7.475, "beta": 114.89}, "sites": [["Sn", "2a", 0, 0, 0], ["Ta", "4i", 0.1765, 0, 0.6187], ["O", "4i", 0.0126, 0, 0.6768], ["O", "4i", 0.3002, 0, 0.4361], ["O", "4i", 0.3273, 0, 0.8654]], "relaxed_in": "r²SCAN", "starting_structure": "a calculated one from the Open Quantum Materials Database"}, "values": {"net_doping_per_cm3": [1e+18, 1e+19, 1e+20, 1e+21], "seebeck_coefficient_microvolt_per_K": {"300 K": [648, 450, 257, 90], "600 K": [731, 532, 335, 147], "900 K": [771, 573, 375, 180]}, "seebeck_coefficient_with_scattering_by_density_of_states_microvolt_per_K": {"300 K": [589, 392, 206, 69], "600 K": [691, 493, 298, 124], "900 K": [748, 549, 353, 170]}, "seebeck_coefficient_by_axis_microvolt_per_K": {"best conducting": {"300 K": [646, 448, 255, 87], "600 K": [724, 526, 328, 138], "900 K": [761, 563, 364, 169]}, "second": {"300 K": [659, 461, 268, 96], "600 K": [743, 545, 347, 159], "900 K": [785, 587, 389, 194]}, "third": {"300 K": [637, 439, 247, 94], "600 K": [732, 534, 338, 156], "900 K": [779, 580, 383, 190]}}, "conductivity_over_relaxation_time_1e18_per_ohm_m_s": {"300 K": [0.016, 0.16, 1.6, 15], "600 K": [0.015, 0.15, 1.5, 14], "900 K": [0.014, 0.14, 1.4, 13]}, "conductivity_over_relaxation_time_by_axis_1e18_per_ohm_m_s": {"best conducting": {"300 K": [0.029, 0.29, 2.9, 26], "600 K": [0.026, 0.26, 2.5, 23], "900 K": [0.023, 0.23, 2.3, 21]}, "second": {"300 K": [0.013, 0.13, 1.3, 13], "600 K": [0.013, 0.13, 1.3, 13], "900 K": [0.013, 0.13, 1.3, 13]}, "third": {"300 K": [0.0068, 0.068, 0.66, 5.6], "600 K": [0.006, 0.06, 0.59, 5.6], "900 K": [0.0056, 0.056, 0.56, 5.5]}}, "fermi_level_below_the_valence_band_top_eV": {"300 K": [-0.13, -0.07, 0.0, 0.1], "600 K": [-0.32, -0.2, -0.07, 0.08], "900 K": [-0.52, -0.34, -0.16, 0.05]}, "conductivity_mass_in_electron_masses": {"300 K": [1.7, 1.7, 1.7, 1.9], "600 K": [1.9, 1.9, 1.9, 2.0], "900 K": [2.0, 2.0, 2.1, 2.2]}, "seebeck_mass_in_electron_masses": {"300 K": [3.3, 3.3, 3.3, 3.2], "600 K": [3.1, 3.1, 3.1, 3.0], "900 K": [2.9, 2.9, 2.8, 2.7]}, "highest_power_factor_over_relaxation_time_1e10_W_per_m_K2_s": {"300 K": 14, "600 K": 31, "900 K": 42}, "doping_at_that_power_factor_per_cm3": {"300 K": 4e+20, "600 K": 8e+20, "900 K": 1e+21}, "seebeck_coefficient_at_that_power_factor_microvolt_per_K": {"300 K": 149, "600 K": 162, "900 K": 180}, "gap_of_these_bands_eV": 3.22}, "ground_state": {"method": "r²SCAN", "program": "dft", "energy_above_hull_meV_per_atom": 108, "magnetic_order": "none"}, "notes_on_the_results": {"notes": ["The bands are r²SCAN's, corrected by a fit to HSE06's own levels at 59 k-points. Near the edges the fit misses a point that is left out of it by about 2 meV, on average.", "The bands have a gap of 3.22 eV, against a gap of 2.47 eV in r²SCAN with spin–orbit coupling.", "Within 0.3 eV of their top, the valence bands have maxima at a point near k = (0.01, 0.4, −0.5) (2 valleys). Here k is in the reciprocal axes of the conventional cell. Valleys with a barrier of under 15 meV between them count as one.", "The highest power factor is sought among the dopings of 10¹⁷ to 10²¹ per cm³ that give the coefficient the carriers' own sign, and leave the Fermi level within 0.5 eV of the gap. At 900 K it is still rising at one of those limits.", "The remaining notes are on the crystal's structure and ground state.", "The crystal lies 108 meV per atom above another structure of this formula, one from the Materials Project in space group C2/c."]}, "run_times": {"this_property": ["r²SCAN+SOC single point with band energies, 6 runs (9 atoms, 72 k-points): from 6 s (bands at 13 k-points) to 24 s (bands at 152 k-points) on 16 vCPUs, summing to 99 s.", "Gaussian-process model of a hybrid's correction to the bands, 3 runs: 2 s each on 4 vCPUs (AMD EPYC), summing to 6 s.", "HSE06+SOC single point with band energies, 2 runs (9 atoms, 36 k-points, light settings): 26 s (bands at 20 k-points) and 80 s (bands at 26 k-points) on 16 vCPUs.", "BoltzTraP2, band interpolation and Boltzmann transport (9 atoms, 5 bands, 411 irreducible k-points): 8 s on 4 vCPUs (AMD EPYC).", "BoltzTraP2, band interpolation and search for valleys (9 atoms, 5 bands, 411 irreducible k-points): 5 s on 4 vCPUs (AMD EPYC).", "Together these used 56 vCPU-minutes."]}}